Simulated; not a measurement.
{"formula": "TiPd2", "space_group": "I4/mmm", "property": "phonon spectrum", "method": {"name": "harmonic phonons by finite displacements in r²SCAN", "program": "Our DFT code for the forces and phonopy 4.13 for the interpolation, with our own scripts for the force constants and sums", "known_error": "In our tests of r²SCAN, 11 of 136 crystals with a measured structure had an imaginary mode, and in 7 crystals whose lowest mode was at 20i to 73i cm⁻¹, VASP's lay within 9 cm⁻¹ of it."}, "notes": ["The force constants are from frozen waves at 10 distinct wavevectors, on a superlattice that is at least 9 Å across. The softest waves were calculated again with more k-points.", "The electrons are smeared by 0.15 eV, which weakens any anomaly that comes from the Fermi surface.", "The zone's boundary is listed only where a wave doubles the cell.", "In a metal an imaginary mode can depend on the functional: in our test on a compound without moments, one of about 70i cm⁻¹ in r²SCAN was a real 75 in PBEsol.", "The k-points can move a metal's low modes far: in our tests a denser mesh raised one by half in one metal, and made a large imaginary one real in another.", "The dispersion's lines are in the reciprocal axes of the conventional cell, and run from Γ up to the wave that doubles the primitive cell. A point with * is interpolated, which is least sure for the lowest branches, and can make a real mode imaginary. On a superlattice under 10 Å across, a low mode with * can be off by half or more, as one was in our test of HfVGe.", "A negative frequency is an imaginary one.", "Wavevectors q are in the reciprocal axes of the conventional cell."], "caution": "Some of these results are doubtful; see the notes after them.", "structure": {"cell": {"a": 3.244, "c": 8.681}, "sites": [["Ti", "2a", 0, 0, 0], ["Pd", "4e", 0, 0, 0.3429]], "relaxed_in": "r²SCAN", "starting_structure": "a calculated one from the Materials Project"}, "values": {"has_imaginary_modes": true, "most_imaginary_frequency_cm-1": -12, "most_imaginary_at": "q = (1/2, 1/2, 0)", "highest_frequency_cm-1": 295, "optical_frequencies_at_gamma_cm-1": [137, 137, 196, 196, 198, 211], "frequencies_at_zone_boundary_cm-1": {"q = (1/2, 1/2, 0)": [-12, 70, 115, 143, 151, 174, 182, 250, 256], "q = (1/2, 0, 1/2)": [73, 82, 104, 115, 170, 174, 180, 195, 295], "q = (0, 0, 1)": [83, 83, 116, 116, 126, 180, 186, 186, 245]}, "dispersion_cm-1": {"(ζ, 0, 0)": {"ζ = 0": [0, 0, 0, 137, 137, 196, 196, 198, 211], "ζ = 1/4*": [63, 77, 98, 116, 124, 188, 192, 195, 253], "ζ = 1/2": [41, 104, 115, 117, 143, 180, 187, 194, 294], "ζ = 3/4*": [52, 89, 115, 118, 148, 181, 190, 217, 242], "ζ = 1": [83, 83, 116, 116, 126, 180, 186, 186, 245]}, "(ζ, ζ, 0)": {"ζ = 0": [0, 0, 0, 137, 137, 196, 196, 198, 211], "ζ = 1/8*": [9, 46, 91, 118, 138, 192, 196, 202, 226], "ζ = 1/4": [12, 57, 105, 129, 141, 186, 192, 222, 251], "ζ = 3/8*": [-4, 51, 120, 138, 148, 175, 188, 246, 256], "ζ = 1/2": [-12, 70, 115, 143, 151, 174, 182, 250, 256]}, "(0, 0, ζ)": {"ζ = 0": [0, 0, 0, 137, 137, 196, 196, 198, 211], "ζ = 1/4*": [26, 26, 46, 136, 136, 194, 194, 201, 212], "ζ = 1/2": [51, 51, 86, 131, 131, 191, 191, 195, 225], "ζ = 3/4*": [73, 73, 115, 122, 122, 185, 188, 188, 239], "ζ = 1": [83, 83, 116, 116, 126, 180, 186, 186, 245]}}, "density_of_states": {"bin_width_cm-1": 20, "percent_of_modes": [0, 2, 8, 8, 7, 10, 11, 8, 4, 22, 6, 4, 4, 4, 2], "percent_imaginary": "<0.1"}, "mean_frequency_cm-1": null, "zero_point_energy_meV_per_atom": null, "vibrational_entropy_J_per_K_mol_atoms": null, "isochoric_heat_capacity_J_per_K_mol_atoms": null}, "ground_state": {"method": "r²SCAN", "program": "our DFT code", "energy_above_hull_meV_per_atom": 0, "magnetic_order": "none"}, "notes_on_the_results": {"notes": ["There are imaginary modes at 1 of the 10 wavevectors that were calculated. The lowest calculated mode is 12i cm⁻¹ at q = (1/2, 1/2, 0). It has 94% of its kinetic energy on Pd, and moves the atoms mostly perpendicular to c. Pd moves furthest. So the crystal, as calculated, would probably distort at 0 K, unless zero-point motion prevents it. Heat can make such a structure stable, which harmonic phonons can't show.", "The sums over the modes don't count as values, since they need every mode to be real. With every imaginary mode taken as a real one of the same size, the sums over the zone give a mean frequency of 150 cm⁻¹, a zero-point energy of 27.9 meV per atom, and at 298 K an entropy of 36.7 and a heat capacity of 23.7 J/(K·mol of atoms)."]}, "run_times": {"this_property": ["Our DFT code, r²SCAN single point (3 atoms, 3,200 k-points): 10 s on 4 vCPUs (AMD EPYC).", "Our DFT code, r²SCAN single point, 28 runs: from 10 s (3 atoms, 3,200 k-points) to 1.8 min (12 atoms, 800 k-points) on 16 vCPUs, summing to 24 min.", "phonopy, phonon spectrum and thermal properties from given force constants (3 atoms): 2 s on 4 vCPUs (AMD EPYC).", "phonopy, phonon density of states from given force constants (3 atoms): 2 s on 4 vCPUs (AMD EPYC).", "phonopy, phonon dispersion from given force constants (3 atoms): 2 s on 4 vCPUs (AMD EPYC).", "Together these used 6.4 vCPU-hours."]}}